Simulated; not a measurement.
{"formula": "Rb2ZrF6", "space_group": "P-3m1", "property": "the optical frequencies, with the atoms that move in each", "method": {"name": "lattice dynamics at Γ, starting from the crystal as relaxed in PBE+D3", "program": "our DFT code", "run_in": "PBE+D3", "as_run": ["Our DFT code calculated the vibrations at Γ by perturbation theory in PBE+D3, for the relaxed crystal."], "in_general": "The harmonic frequencies at the zone centre of the primitive cell are calculated in the ground state's own method and magnetic order, for a metal or an insulator. They leave out the longitudinal shift, anharmonicity and the rest of the zone, so they can't show that a crystal is stable. Against 15 or more crystals' measurements, r²SCAN's and HSE06's highest frequency was typically 2 or 3% off, more if soft. Our DFT code gives the force constants, or VASP the forces on displaced atoms, from which our own scripts take them. The scripts impose the crystal's symmetry and the acoustic sum rule, and find the modes."}, "notes": ["Our DFT code calculated the vibrations at Γ by perturbation theory in PBE+D3, for the relaxed crystal."], "values": {"lowest_optical_vibration_at_Γ_in_cm⁻¹": 24, "highest_vibration_at_Γ_without_the_longitudinal_shift_in_cm⁻¹": 560}, "structure": {"cell": {"a": 6.181, "c": 4.844}, "sites": [["Rb", "2d", "1/3", "2/3", 0.3066], ["Zr", "1a", 0, 0, 0], ["F", "6i", 0.1583, 0.8417, 0.7711]], "relaxed_in": "PBE+D3", "starting_structure": "a measured one from the Crystallography Open Database"}, "notes_on_the_results": {"notes": ["Optical vibrations at Γ in cm⁻¹, each with the element that has the largest share of its kinetic energy: 24 (100% F), 67 (100% Rb), 69 (×2, 93% F), 75 (54% Rb), 80 (×2, 93% Rb), 81 (×2, 53% Rb), 138 (×2, 100% F), 142 (100% F), 165 (64% F), 212 (×2, 65% F), 226 (×2, 100% F), 244 (100% F), 445 (×2, 100% F), 473 (76% F), 481 (×2, 70% F), 560 (100% F). In a polar crystal these are the transverse frequencies.", "Each element's frequency in cm⁻¹, if one of its atoms moved in every primitive cell, all in step, with the other atoms held, as a root mean square over sites and directions: Rb 69, Zr 279 and F 290. The root mean square of all the frequencies at Γ, with the three acoustic ones as zero, is 257 cm⁻¹."]}, "run_times": {"this_calculation": ["Our DFT code, PBE+D3 DFPT Γ-point phonons with their ground state (9 atoms, 80 k-points): 34 s on 4 vCPUs (AMD EPYC)."]}}